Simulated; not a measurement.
{"material": "amorphous Zn₀.₈Mg₀.₂O₁ on GaN", "family": "amorphous insulators on GaN and silicon carbide", "design": {"channel": "GaN", "host": "Zn", "guest": "Mg", "share": 0.2, "nitrogen": 0}, "what": "one periodic stack of amorphous Zn₀.₈Mg₀.₂O₁ and GaN(0001), with two interfaces", "formula": "Ga120Mg15Zn60H18N120O84", "method": "Quenched from the melt with the learned potential PET-MAD, and partly relaxed in r²SCAN with the channel's inner planes held. The barriers use this stack's line-up, HSE06 edges for the channel, and dielectric-dependent PBE0 edges for the vibrating glass. The channel is two mirrored halves, whose backs are capped with hydrogen and face each other across a gap.", "check_against_measurements": {"summary": "Barriers for holes were compared with 18 photoemission values from three groups, mostly of simple oxides on GaN. A change of insulator within one group's values was 0.63 eV off, against 1.03 eV for predicting no change, but among the metal oxides alone it was hardly better than predicting no change. Barriers for electrons failed the same check (1.6 eV off, no better than no change), and oxynitrides, the interface's own dipole and the other properties are unchecked.", "properties": {"barrier for holes": {"bar": "missed, with an error in a change of 0.63 eV, where 0.5 was allowed and predicting no change gives 1.03", "least_change_taken_as_resolved": "0.65 eV"}}, "failed": {"barrier for electrons": "an error in a change of 1.63 eV, against a bar of 0.50 and 1.60 for predicting no change"}}, "known_limit": "Against 12 measured cases on GaN and SiC, ten of this method's conduction edges were within about 0.8 eV, as often high as low. MgO's was about 3 eV too low, and that of an oxide of Al and Ti 1.5 eV too high. So a change in the barrier for electrons between insulators was no better than predicting none.", "caveats": ["By our own rule, a cell is partly crystallised if its cations' strongest Bragg peak is over half a perfect crystal's. Glassy ones have 0.15 to 0.4 of it, and some lie between.", "The hybrid's gaps of these glasses can miss those of real films by about 2 eV either way. Silica's is 9.9 eV against a measured 8.9 (Afanas'ev and Stesmans, 2000), and MgO's barriers on GaN are 2.3 eV for holes and 0.1 for electrons, against a measured 1.2 and 2.8 (Supardan and colleagues, 2019)."], "against_photoemission": "This very pair wasn't compared. In the check's ZnO on GaN, the barrier for holes is 0.71 eV below one group's measured value. This design may miss by another amount.", "quench_ps": 13.8, "partly_crystallised": false, "strongest_bragg_peak_of_the_cations": 0.41, "barriers_ev": {"electrons": -0.506, "holes": 0.654}, "r2scan_gap_at_one_k_point_ev": 1.522, "largest_force_left_ev_angstrom": 0.442, "structure_from_learned_potential": {"lattice_angstrom": [[9.567, 5.524, 0.0], [-9.567, 5.524, 0.0], [0.0, 0.0, 49.223]], "sites_fractional": [["Ga", 0.9994, 0.4981, 0.5716], ["Ga", 0.1629, 0.8288, 0.5688], ["Ga", 0.0, 0.9979, 0.5694], ["Ga", 0.1676, 0.3326, 0.5708], ["Ga", 0.3311, 0.6638, 0.5699], ["Ga", 0.3321, 0.1642, 0.5686], ["Ga", 0.4991, 0.5019, 0.5688], ["Ga", 0.6655, 0.8342, 0.57], ["Ga", 0.4996, 0.0, 0.5683], ["Ga", 0.666, 0.3323, 0.5695], ["Ga", 0.8312, 0.6656, 0.5695], ["Ga", 0.831, 0.1652, 0.5712], ["N", 0.1639, 0.6618, 0.557], ["N", 0.3311, 0.9971, 0.5563], ["N", 0.166, 0.1664, 0.5568], ["N", 0.331, 0.4981, 0.5566], ["N", 0.4981, 0.8315, 0.5568], ["N", 0.5001, 0.3334, 0.5568], ["N", 0.6664, 0.6684, 0.5567], ["N", 0.8327, 0.0005, 0.5574], ["N", 0.6674, 0.1671, 0.5568], ["N", 0.8336, 0.4989, 0.5575], ["N", 0.9972, 0.8306, 0.5563], ["N", 0.999, 0.3314, 0.5582], ["Ga", 0.1661, 0.6655, 0.5174], ["Ga", 0.3329, 0.9995, 0.5168], ["Ga", 0.1665, 0.167, 0.5172], ["Ga", 0.3326, 0.4996, 0.5172], ["Ga", 0.4997, 0.8327, 0.5172], ["Ga", 0.5002, 0.3334, 0.5171], ["Ga", 0.6669, 0.6672, 0.5171], ["Ga", 0.8332, 0.0003, 0.5175], ["Ga", 0.6674, 0.167, 0.5171], ["Ga", 0.834, 0.5001, 0.5175], ["Ga", 0.9996, 0.8331, 0.517], ["Ga", 0.9999, 0.3332, 0.518], ["N", 0.0, 0.5, 0.5042], ["N", 0.1667, 0.8333, 0.5042], ["N", 0.0, 0.0, 0.5042], ["N", 0.1667, 0.3333, 0.5042], ["N", 0.3333, 0.6667, 0.5042], ["N", 0.3333, 0.1667, 0.5042], ["N", 0.5, 0.5, 0.5042], ["N", 0.6667, 0.8333, 0.5042], ["N", 0.5, 0.0, 0.5042], ["N", 0.6667, 0.3333, 0.5042], ["N", 0.8333, 0.6667, 0.5042], ["N", 0.8333, 0.1667, 0.5042], ["Ga", 0.0, 0.5, 0.4645], ["Ga", 0.1667, 0.8333, 0.4645], ["Ga", 0.0, 0.0, 0.4645], ["Ga", 0.1667, 0.3333, 0.4645], ["Ga", 0.3333, 0.6667, 0.4645], ["Ga", 0.3333, 0.1667, 0.4645], ["Ga", 0.5, 0.5, 0.4645], ["Ga", 0.6667, 0.8333, 0.4645], ["Ga", 0.5, 0.0, 0.4645], ["Ga", 0.6667, 0.3333, 0.4645], ["Ga", 0.8333, 0.6667, 0.4645], ["Ga", 0.8333, 0.1667, 0.4645], ["N", 0.1667, 0.6667, 0.4515], ["N", 0.3333, 1.0, 0.4515], ["N", 0.1667, 0.1667, 0.4515], ["N", 0.3333, 0.5, 0.4515], ["N", 0.5, 0.8333, 0.4515], ["N", 0.5, 0.3333, 0.4515], ["N", 0.6667, 0.6667, 0.4515], ["N", 0.8333, 1.0, 0.4515], ["N", 0.6667, 0.1667, 0.4515], ["N", 0.8333, 0.5, 0.4515], ["N", 0.0, 0.8333, 0.4515], ["N", 1.0, 0.3333, 0.4515], ["Ga", 0.1667, 0.6667, 0.4117], ["Ga", 0.3333, 1.0, 0.4117], ["Ga", 0.1667, 0.1667, 0.4117], ["Ga", 0.3333, 0.5, 0.4117], ["Ga", 0.5, 0.8333, 0.4117], ["Ga", 0.5, 0.3333, 0.4117], ["Ga", 0.6667, 0.6667, 0.4117], ["Ga", 0.8333, 1.0, 0.4117], ["Ga", 0.6667, 0.1667, 0.4117], ["Ga", 0.8333, 0.5, 0.4117], ["Ga", 0.0, 0.8333, 0.4117], ["Ga", 1.0, 0.3333, 0.4117], ["N", 0.0, 0.5, 0.3987], ["N", 0.1667, 0.8333, 0.3987], ["N", 0.0, 0.0, 0.3987], ["N", 0.1667, 0.3333, 0.3987], ["N", 0.3333, 0.6667, 0.3987], ["N", 0.3333, 0.1667, 0.3987], ["N", 0.5, 0.5, 0.3987], ["N", 0.6667, 0.8333, 0.3987], ["N", 0.5, 0.0, 0.3987], ["N", 0.6667, 0.3333, 0.3987], ["N", 0.8333, 0.6667, 0.3987], ["N", 0.8333, 0.1667, 0.3987], ["Ga", 0.0, 0.5, 0.359], ["Ga", 0.1667, 0.8333, 0.359], ["Ga", 0.0, 0.0, 0.359], ["Ga", 0.1667, 0.3333, 0.359], ["Ga", 0.3333, 0.6667, 0.359], ["Ga", 0.3333, 0.1667, 0.359], ["Ga", 0.5, 0.5, 0.359], ["Ga", 0.6667, 0.8333, 0.359], ["Ga", 0.5, 0.0, 0.359], ["Ga", 0.6667, 0.3333, 0.359], ["Ga", 0.8333, 0.6667, 0.359], ["Ga", 0.8333, 0.1667, 0.359], ["N", 0.1667, 0.6667, 0.346], ["N", 0.3333, 1.0, 0.346], ["N", 0.1667, 0.1667, 0.346], ["N", 0.3333, 0.5, 0.346], ["N", 0.5, 0.8333, 0.346], ["N", 0.5, 0.3333, 0.346], ["N", 0.6667, 0.6667, 0.346], ["N", 0.8333, 1.0, 0.346], ["N", 0.6667, 0.1667, 0.346], ["N", 0.8333, 0.5, 0.346], ["N", 0.0, 0.8333, 0.346], ["N", 1.0, 0.3333, 0.346], ["H", 0.3333, 1.0, 0.3252], ["H", 0.1667, 0.1667, 0.3252], ["H", 0.3333, 0.5, 0.3252], ["H", 0.5, 0.8333, 0.3252], ["H", 0.6667, 0.6667, 0.3252], ["H", 0.6667, 0.1667, 0.3252], ["H", 0.8333, 0.5, 0.3252], ["H", 0.0, 0.8333, 0.3252], ["H", 1.0, 0.3333, 0.3252], ["Ga", 0.0026, 0.5012, 0.9995], ["Ga", 0.1653, 0.8341, 0.0006], ["Ga", 0.9964, 0.9979, 0.9992], ["Ga", 0.1629, 0.3278, 0.0007], ["Ga", 0.3338, 0.6652, 0.9994], ["Ga", 0.3328, 0.1661, 0.0004], ["Ga", 0.4957, 0.5002, 0.9991], ["Ga", 0.6659, 0.8353, 0.0008], ["Ga", 0.4968, 0.995, 0.0011], ["Ga", 0.6644, 0.3328, 0.0006], ["Ga", 0.8297, 0.6665, 0.9992], ["Ga", 0.8359, 0.1684, 0.9989], ["N", 0.1685, 0.6682, 0.0128], ["N", 0.3319, 1.0, 0.0136], ["N", 0.1643, 0.1618, 0.0132], ["N", 0.3294, 0.4971, 0.013], ["N", 0.4968, 0.8298, 0.0137], ["N", 0.4987, 0.3347, 0.0126], ["N", 0.6633, 0.6649, 0.0127], ["N", 0.834, 0.0025, 0.0129], ["N", 0.6668, 0.166, 0.0125], ["N", 0.8325, 0.4996, 0.0124], ["N", 0.997, 0.8321, 0.0128], ["N", 0.9987, 0.3335, 0.013], ["Ga", 0.1673, 0.6668, 0.0525], ["Ga", 0.3331, 0.0001, 0.0529], ["Ga", 0.1662, 0.1657, 0.0527], ["Ga", 0.3331, 0.4999, 0.0526], ["Ga", 0.4993, 0.8325, 0.053], ["Ga", 0.4999, 0.3338, 0.0526], ["Ga", 0.6663, 0.6661, 0.0524], ["Ga", 0.8339, 0.0008, 0.0526], ["Ga", 0.6673, 0.1667, 0.0524], ["Ga", 0.8337, 0.5004, 0.0523], ["Ga", 0.9995, 0.8333, 0.0525], ["Ga", 0.9996, 0.3333, 0.0526], ["N", 0.0, 0.5, 0.0658], ["N", 0.1667, 0.8333, 0.0658], ["N", 0.0, 0.0, 0.0658], ["N", 0.1667, 0.3333, 0.0658], ["N", 0.3333, 0.6667, 0.0658], ["N", 0.3333, 0.1667, 0.0658], ["N", 0.5, 0.5, 0.0658], ["N", 0.6667, 0.8333, 0.0658], ["N", 0.5, 0.0, 0.0658], ["N", 0.6667, 0.3333, 0.0658], ["N", 0.8333, 0.6667, 0.0658], ["N", 0.8333, 0.1667, 0.0658], ["Ga", 0.0, 0.5, 0.1055], ["Ga", 0.1667, 0.8333, 0.1055], ["Ga", 0.0, 0.0, 0.1055], ["Ga", 0.1667, 0.3333, 0.1055], ["Ga", 0.3333, 0.6667, 0.1055], ["Ga", 0.3333, 0.1667, 0.1055], ["Ga", 0.5, 0.5, 0.1055], ["Ga", 0.6667, 0.8333, 0.1055], ["Ga", 0.5, 0.0, 0.1055], ["Ga", 0.6667, 0.3333, 0.1055], ["Ga", 0.8333, 0.6667, 0.1055], ["Ga", 0.8333, 0.1667, 0.1055], ["N", 0.1667, 0.6667, 0.1185], ["N", 0.3333, 1.0, 0.1185], ["N", 0.1667, 0.1667, 0.1185], ["N", 0.3333, 0.5, 0.1185], ["N", 0.5, 0.8333, 0.1185], ["N", 0.5, 0.3333, 0.1185], ["N", 0.6667, 0.6667, 0.1185], ["N", 0.8333, 1.0, 0.1185], ["N", 0.6667, 0.1667, 0.1185], ["N", 0.8333, 0.5, 0.1185], ["N", 0.0, 0.8333, 0.1185], ["N", 1.0, 0.3333, 0.1185], ["Ga", 0.1667, 0.6667, 0.1583], ["Ga", 0.3333, 1.0, 0.1583], ["Ga", 0.1667, 0.1667, 0.1583], ["Ga", 0.3333, 0.5, 0.1583], ["Ga", 0.5, 0.8333, 0.1583], ["Ga", 0.5, 0.3333, 0.1583], ["Ga", 0.6667, 0.6667, 0.1583], ["Ga", 0.8333, 1.0, 0.1583], ["Ga", 0.6667, 0.1667, 0.1583], ["Ga", 0.8333, 0.5, 0.1583], ["Ga", 0.0, 0.8333, 0.1583], ["Ga", 1.0, 0.3333, 0.1583], ["N", 0.0, 0.5, 0.1713], ["N", 0.1667, 0.8333, 0.1713], ["N", 0.0, 0.0, 0.1713], ["N", 0.1667, 0.3333, 0.1713], ["N", 0.3333, 0.6667, 0.1713], ["N", 0.3333, 0.1667, 0.1713], ["N", 0.5, 0.5, 0.1713], ["N", 0.6667, 0.8333, 0.1713], ["N", 0.5, 0.0, 0.1713], ["N", 0.6667, 0.3333, 0.1713], ["N", 0.8333, 0.6667, 0.1713], ["N", 0.8333, 0.1667, 0.1713], ["Ga", 0.0, 0.5, 0.2111], ["Ga", 0.1667, 0.8333, 0.2111], ["Ga", 0.0, 0.0, 0.2111], ["Ga", 0.1667, 0.3333, 0.2111], ["Ga", 0.3333, 0.6667, 0.2111], ["Ga", 0.3333, 0.1667, 0.2111], ["Ga", 0.5, 0.5, 0.2111], ["Ga", 0.6667, 0.8333, 0.2111], ["Ga", 0.5, 0.0, 0.2111], ["Ga", 0.6667, 0.3333, 0.2111], ["Ga", 0.8333, 0.6667, 0.2111], ["Ga", 0.8333, 0.1667, 0.2111], ["N", 0.1667, 0.6667, 0.2241], ["N", 0.3333, 1.0, 0.2241], ["N", 0.1667, 0.1667, 0.2241], ["N", 0.3333, 0.5, 0.2241], ["N", 0.5, 0.8333, 0.2241], ["N", 0.5, 0.3333, 0.2241], ["N", 0.6667, 0.6667, 0.2241], ["N", 0.8333, 1.0, 0.2241], ["N", 0.6667, 0.1667, 0.2241], ["N", 0.8333, 0.5, 0.2241], ["N", 0.0, 0.8333, 0.2241], ["N", 1.0, 0.3333, 0.2241], ["H", 0.3333, 1.0, 0.2448], ["H", 0.1667, 0.1667, 0.2448], ["H", 0.3333, 0.5, 0.2448], ["H", 0.5, 0.8333, 0.2448], ["H", 0.6667, 0.6667, 0.2448], ["H", 0.6667, 0.1667, 0.2448], ["H", 0.8333, 0.5, 0.2448], ["H", 0.0, 0.8333, 0.2448], ["H", 1.0, 0.3333, 0.2448], ["O", 0.2106, 0.0337, 0.7974], ["O", 0.425, 0.5293, 0.7077], ["O", 0.5059, 0.0254, 0.813], ["Zn", 0.0777, 0.7416, 0.7299], ["O", 0.8215, 0.1624, 0.6096], ["Zn", 0.696, 0.8064, 0.6769], ["O", 0.7468, 0.2463, 0.881], ["O", 0.1729, 0.3331, 0.6089], ["O", 0.8353, 0.6645, 0.9617], ["Mg", 0.2447, 0.3445, 0.8933], ["Zn", 0.1705, 0.6587, 0.6298], ["O", 0.5329, 0.6472, 0.6559], ["O", 0.333, 0.6542, 0.9611], ["Mg", 0.8883, 0.4013, 0.8588], ["O", 0.0034, 0.9929, 0.6068], ["Zn", 0.6645, 0.3368, 0.8973], ["O", 0.2528, 0.865, 0.8526], ["O", 0.3511, 0.8566, 0.6488], ["O", 0.887, 0.5883, 0.8543], ["Zn", 0.6015, 0.5491, 0.7277], ["O", 0.0699, 0.6813, 0.8033], ["O", 0.8706, 0.0637, 0.9082], ["O", 0.8732, 0.0367, 0.7442], ["Zn", 0.9449, 0.292, 0.7924], ["O", 0.1765, 0.3276, 0.8562], ["O", 0.8216, 0.5224, 0.9107], ["O", 0.2003, 0.0263, 0.6536], ["O", 0.3372, 0.1682, 0.9622], ["Zn", 0.9321, 0.3999, 0.7341], ["Zn", 0.0889, 0.8426, 0.7833], ["Zn", 0.7513, 0.6216, 0.8434], ["Zn", 0.8818, 0.0228, 0.7844], ["O", 0.8275, 0.1705, 0.9605], ["Zn", 0.316, 0.3148, 0.8379], ["O", 0.2389, 0.9197, 0.7089], ["Zn", 0.7665, 0.6612, 0.9133], ["Zn", 0.4969, 0.3404, 0.6203], ["O", 0.849, 0.3367, 0.8213], ["O", 0.6631, 0.7507, 0.9141], ["O", 0.7512, 0.0981, 0.7853], ["Zn", 0.022, 0.0058, 0.6703], ["O", 0.4013, 0.7339, 0.8058], ["Zn", 0.4128, 0.5849, 0.7879], ["O", 0.9925, 0.4893, 0.6102], ["O", 0.4178, 0.1007, 0.7495], ["Zn", 0.6653, 0.6726, 0.6252], ["Zn", 0.3881, 0.0525, 0.7886], ["Zn", 0.5269, 0.4807, 0.6769], ["O", 0.1709, 0.8439, 0.9624], ["O", 0.4992, 0.5066, 0.6063], ["O", 0.426, 0.8009, 0.7023], ["Zn", 0.1651, 0.1599, 0.6249], ["Zn", 0.2638, 0.4717, 0.9442], ["O", 0.5087, 0.3505, 0.9064], ["Zn", 0.5291, 0.6775, 0.9442], ["Mg", 0.8932, 0.506, 0.8014], ["O", 0.5533, 0.1518, 0.6638], ["Zn", 0.3662, 0.1664, 0.8907], ["Mg", 0.8386, 0.4983, 0.9493], ["Zn", 0.5065, 0.9524, 0.6757], ["O", 0.1557, 0.8191, 0.606], ["O", 0.5017, 0.0044, 0.606], ["O", 0.8782, 0.339, 0.6647], ["Zn", 0.1965, 0.0038, 0.841], ["O", 0.0459, 0.0158, 0.7082], ["O", 0.9703, 0.8157, 0.9071], ["O", 0.8213, 0.6583, 0.6075], ["Zn", 0.2001, 0.8567, 0.6726], ["Mg", 0.7192, 0.0544, 0.8811], ["O", 0.2114, 0.5313, 0.6571], ["Zn", 0.2636, 0.4252, 0.7321], ["Mg", 0.3399, 0.0035, 0.9461], ["O", 0.3744, 0.5549, 0.899], ["Zn", 0.8154, 0.8899, 0.8393], ["Zn", 0.0152, 0.1689, 0.8419], ["O", 0.3347, 0.1602, 0.6064], ["O", 0.8059, 0.0639, 0.8449], ["O", 0.3114, 0.5832, 0.7556], ["Zn", 0.9998, 0.8285, 0.9463], ["Zn", 0.7027, 0.3274, 0.6814], ["Zn", 0.6524, 0.154, 0.9529], ["Zn", 0.4205, 0.8558, 0.838], ["O", 0.5442, 0.9024, 0.7496], ["O", 0.7442, 0.241, 0.7239], ["O", 0.8541, 0.86, 0.8016], ["Mg", 0.209, 0.2057, 0.7836], ["O", 0.0104, 0.5147, 0.9622], ["Zn", 0.968, 0.243, 0.9327], ["Zn", 0.2345, 0.0744, 0.7272], ["Zn", 0.5539, 0.4527, 0.7947], ["O", 0.6611, 0.8387, 0.6082], ["O", 0.1465, 0.3006, 0.9637], ["Zn", 0.5383, 0.7065, 0.8816], ["Zn", 0.0358, 0.1732, 0.725], ["O", 0.2182, 0.8029, 0.7583], ["Mg", 0.0006, 0.6581, 0.8912], ["Mg", 0.3454, 0.8774, 0.8896], ["Mg", 0.4996, 0.723, 0.7318], ["O", 0.9874, 0.4552, 0.7707], ["Zn", 0.373, 0.6378, 0.6803], ["O", 0.4729, 0.4933, 0.9611], ["O", 0.6889, 0.9757, 0.6655], ["Mg", 0.1886, 0.6368, 0.7776], ["O", 0.3577, 0.1826, 0.8516], ["Zn", 0.8282, 0.4976, 0.6256], ["O", 0.599, 0.3926, 0.7091], ["O", 0.1893, 0.1554, 0.9073], ["Zn", 0.781, 0.7049, 0.7782], ["Zn", 0.0085, 0.0003, 0.8931], ["O", 0.9906, 0.57, 0.7083], ["Mg", 0.2007, 0.5578, 0.8932], ["O", 0.661, 0.3299, 0.6081], ["Zn", 0.878, 0.8743, 0.7289], ["O", 0.5152, 0.8764, 0.8733], ["O", 0.6941, 0.748, 0.7141], ["O", 0.0778, 0.5439, 0.8659], ["O", 0.724, 0.4966, 0.6596], ["O", 0.4904, 0.998, 0.964], ["Zn", 0.5753, 0.2442, 0.7328], ["O", 0.0439, 0.195, 0.8], ["Mg", 0.0596, 0.4616, 0.6837], ["Zn", 0.3858, 0.1671, 0.6645], ["O", 0.1916, 0.7167, 0.909], ["Zn", 0.1749, 0.6766, 0.947], ["O", 0.3932, 0.3361, 0.653], ["O", 0.223, 0.2309, 0.7438], ["Zn", 0.7958, 0.9402, 0.9384], ["Zn", 0.7069, 0.14, 0.823], ["O", 0.9906, 0.9912, 0.9609], ["Zn", 0.7201, 0.078, 0.7447], ["Zn", 0.4946, 0.3437, 0.9451], ["O", 0.3672, 0.3836, 0.8005], ["O", 0.042, 0.7057, 0.654], ["Zn", 0.4869, 0.8311, 0.6227], ["O", 0.8577, 0.8459, 0.6529], ["O", 0.6581, 0.8415, 0.9643], ["O", 0.1192, 0.389, 0.9151], ["O", 0.7376, 0.5399, 0.8024], ["Zn", 0.1017, 0.684, 0.8409], ["Zn", 0.5457, 0.9074, 0.7879], ["O", 0.9434, 0.7735, 0.7524], ["O", 0.3314, 0.6577, 0.6076], ["O", 0.6537, 0.7112, 0.8501], ["Mg", 0.3373, 0.498, 0.6294], ["Zn", 0.9911, 0.8168, 0.6262], ["Zn", 0.8931, 0.6041, 0.6795], ["Zn", 0.843, 0.1551, 0.6716], ["Zn", 0.3196, 0.9807, 0.6214], ["Mg", 0.3762, 0.9002, 0.7333], ["O", 0.9978, 0.155, 0.6513], ["O", 0.5822, 0.6, 0.7649], ["O", 0.0695, 0.3554, 0.7151], ["O", 0.0175, 0.9909, 0.853], ["Zn", 0.0004, 0.321, 0.6269], ["O", 0.4055, 0.0424, 0.9098], ["Zn", 0.8396, 0.9917, 0.6266], ["Zn", 0.1647, 0.1522, 0.9461], ["Zn", 0.6539, 0.1628, 0.6258], ["O", 0.662, 0.3331, 0.9615]]}, "structure_after_r2scan": {"lattice_angstrom": [[9.567, 5.524, 0.0], [-9.567, 5.524, 0.0], [0.0, 0.0, 49.223]], "sites_fractional": [["Ga", 0.0004, 0.5012, 0.5713], ["Ga", 0.1644, 0.8305, 0.5695], ["Ga", 0.9993, 0.9984, 0.57], ["Ga", 0.1664, 0.3327, 0.5713], ["Ga", 0.3325, 0.6655, 0.5694], ["Ga", 0.3321, 0.1659, 0.5691], ["Ga", 0.4983, 0.5003, 0.5696], ["Ga", 0.6671, 0.8357, 0.5704], ["Ga", 0.501, 0.0032, 0.5679], ["Ga", 0.6662, 0.334, 0.5696], ["Ga", 0.8323, 0.6673, 0.5702], ["Ga", 0.8325, 0.1676, 0.5712], ["N", 0.1656, 0.6646, 0.5569], ["N", 0.3312, 0.9988, 0.5564], ["N", 0.1651, 0.1669, 0.5572], ["N", 0.3311, 0.4979, 0.5569], ["N", 0.5003, 0.8338, 0.5569], ["N", 0.5, 0.3341, 0.5568], ["N", 0.6661, 0.6683, 0.5574], ["N", 0.8332, 0.0019, 0.5575], ["N", 0.6696, 0.17, 0.5566], ["N", 0.834, 0.5011, 0.5576], ["N", 0.9983, 0.8321, 0.5568], ["N", 0.9999, 0.3337, 0.5582], ["Ga", 0.1663, 0.6661, 0.5173], ["Ga", 0.3326, 0.9997, 0.517], ["Ga", 0.1663, 0.1671, 0.5175], ["Ga", 0.3327, 0.4992, 0.5174], ["Ga", 0.5002, 0.833, 0.5172], ["Ga", 0.5001, 0.3335, 0.5172], ["Ga", 0.6668, 0.6671, 0.5175], ["Ga", 0.8333, 0.0005, 0.5177], ["Ga", 0.6678, 0.1675, 0.5171], ["Ga", 0.8339, 0.5004, 0.5176], ["Ga", 0.9997, 0.8332, 0.5173], ["Ga", 0.0002, 0.3335, 0.518], ["N", 0.0, 0.5, 0.5042], ["N", 0.1667, 0.8333, 0.5042], ["N", 0.0, 0.0, 0.5042], ["N", 0.1667, 0.3333, 0.5042], ["N", 0.3333, 0.6667, 0.5042], ["N", 0.3333, 0.1667, 0.5042], ["N", 0.5, 0.5, 0.5042], ["N", 0.6667, 0.8333, 0.5042], ["N", 0.5, 0.0, 0.5042], ["N", 0.6667, 0.3333, 0.5042], ["N", 0.8333, 0.6667, 0.5042], ["N", 0.8333, 0.1667, 0.5042], ["Ga", 0.0, 0.5, 0.4645], ["Ga", 0.1667, 0.8333, 0.4645], ["Ga", 0.0, 0.0, 0.4645], ["Ga", 0.1667, 0.3333, 0.4645], ["Ga", 0.3333, 0.6667, 0.4645], ["Ga", 0.3333, 0.1667, 0.4645], ["Ga", 0.5, 0.5, 0.4645], ["Ga", 0.6667, 0.8333, 0.4645], ["Ga", 0.5, 0.0, 0.4645], ["Ga", 0.6667, 0.3333, 0.4645], ["Ga", 0.8333, 0.6667, 0.4645], ["Ga", 0.8333, 0.1667, 0.4645], ["N", 0.1667, 0.6667, 0.4515], ["N", 0.3333, 1.0, 0.4515], ["N", 0.1667, 0.1667, 0.4515], ["N", 0.3333, 0.5, 0.4515], ["N", 0.5, 0.8333, 0.4515], ["N", 0.5, 0.3333, 0.4515], ["N", 0.6667, 0.6667, 0.4515], ["N", 0.8333, 1.0, 0.4515], ["N", 0.6667, 0.1667, 0.4515], ["N", 0.8333, 0.5, 0.4515], ["N", 0.0, 0.8333, 0.4515], ["N", 1.0, 0.3333, 0.4515], ["Ga", 0.1667, 0.6667, 0.4117], ["Ga", 0.3333, 1.0, 0.4117], ["Ga", 0.1667, 0.1667, 0.4117], ["Ga", 0.3333, 0.5, 0.4117], ["Ga", 0.5, 0.8333, 0.4117], ["Ga", 0.5, 0.3333, 0.4117], ["Ga", 0.6667, 0.6667, 0.4117], ["Ga", 0.8333, 1.0, 0.4117], ["Ga", 0.6667, 0.1667, 0.4117], ["Ga", 0.8333, 0.5, 0.4117], ["Ga", 0.0, 0.8333, 0.4117], ["Ga", 1.0, 0.3333, 0.4117], ["N", 0.0, 0.5, 0.3987], ["N", 0.1667, 0.8333, 0.3987], ["N", 0.0, 0.0, 0.3987], ["N", 0.1667, 0.3333, 0.3987], ["N", 0.3333, 0.6667, 0.3987], ["N", 0.3333, 0.1667, 0.3987], ["N", 0.5, 0.5, 0.3987], ["N", 0.6667, 0.8333, 0.3987], ["N", 0.5, 0.0, 0.3987], ["N", 0.6667, 0.3333, 0.3987], ["N", 0.8333, 0.6667, 0.3987], ["N", 0.8333, 0.1667, 0.3987], ["Ga", 0.0, 0.5, 0.359], ["Ga", 0.1667, 0.8333, 0.359], ["Ga", 0.0, 0.0, 0.359], ["Ga", 0.1667, 0.3333, 0.359], ["Ga", 0.3333, 0.6667, 0.359], ["Ga", 0.3333, 0.1667, 0.359], ["Ga", 0.5, 0.5, 0.359], ["Ga", 0.6667, 0.8333, 0.359], ["Ga", 0.5, 0.0, 0.359], ["Ga", 0.6667, 0.3333, 0.359], ["Ga", 0.8333, 0.6667, 0.359], ["Ga", 0.8333, 0.1667, 0.359], ["N", 0.1667, 0.6667, 0.346], ["N", 0.3333, 1.0, 0.346], ["N", 0.1667, 0.1667, 0.346], ["N", 0.3333, 0.5, 0.346], ["N", 0.5, 0.8333, 0.346], ["N", 0.5, 0.3333, 0.346], ["N", 0.6667, 0.6667, 0.346], ["N", 0.8333, 1.0, 0.346], ["N", 0.6667, 0.1667, 0.346], ["N", 0.8333, 0.5, 0.346], ["N", 0.0, 0.8333, 0.346], ["N", 1.0, 0.3333, 0.346], ["H", 0.3333, 1.0, 0.3252], ["H", 0.1667, 0.1667, 0.3252], ["H", 0.3333, 0.5, 0.3252], ["H", 0.5, 0.8333, 0.3252], ["H", 0.6667, 0.6667, 0.3252], ["H", 0.6667, 0.1667, 0.3252], ["H", 0.8333, 0.5, 0.3252], ["H", 0.0, 0.8333, 0.3252], ["H", 1.0, 0.3333, 0.3252], ["Ga", 0.0037, 0.5032, 0.9992], ["Ga", 0.1667, 0.836, 0.0008], ["Ga", 0.9968, 0.9997, 0.9993], ["Ga", 0.1619, 0.3277, 0.0017], ["Ga", 0.3347, 0.6686, 0.9999], ["Ga", 0.3342, 0.1678, 0.0007], ["Ga", 0.496, 0.5035, 0.9985], ["Ga", 0.6647, 0.8353, 0.9989], ["Ga", 0.4989, 0.9978, 0.001], ["Ga", 0.6657, 0.3354, 0.0002], ["Ga", 0.8313, 0.6687, 0.999], ["Ga", 0.8361, 0.1705, 0.9984], ["N", 0.1683, 0.6697, 0.013], ["N", 0.3335, 0.0016, 0.0137], ["N", 0.1652, 0.1623, 0.0135], ["N", 0.3298, 0.4987, 0.013], ["N", 0.4994, 0.8326, 0.0136], ["N", 0.5001, 0.3378, 0.0123], ["N", 0.6642, 0.667, 0.0122], ["N", 0.8326, 0.0029, 0.0122], ["N", 0.6682, 0.1691, 0.0124], ["N", 0.8338, 0.5016, 0.0123], ["N", 0.9982, 0.8341, 0.0127], ["N", 0.9983, 0.335, 0.0131], ["Ga", 0.167, 0.6669, 0.0525], ["Ga", 0.3333, 0.0001, 0.0529], ["Ga", 0.1662, 0.1654, 0.0529], ["Ga", 0.3334, 0.5001, 0.0526], ["Ga", 0.5001, 0.8329, 0.0528], ["Ga", 0.5002, 0.3345, 0.0524], ["Ga", 0.6663, 0.6666, 0.052], ["Ga", 0.8331, 0.0005, 0.0521], ["Ga", 0.6675, 0.1672, 0.0523], ["Ga", 0.8337, 0.5006, 0.0522], ["Ga", 0.9995, 0.8335, 0.0524], ["Ga", 0.9991, 0.3335, 0.0526], ["N", 0.0, 0.5, 0.0658], ["N", 0.1667, 0.8333, 0.0658], ["N", 0.0, 0.0, 0.0658], ["N", 0.1667, 0.3333, 0.0658], ["N", 0.3333, 0.6667, 0.0658], ["N", 0.3333, 0.1667, 0.0658], ["N", 0.5, 0.5, 0.0658], ["N", 0.6667, 0.8333, 0.0658], ["N", 0.5, 0.0, 0.0658], ["N", 0.6667, 0.3333, 0.0658], ["N", 0.8333, 0.6667, 0.0658], ["N", 0.8333, 0.1667, 0.0658], ["Ga", 0.0, 0.5, 0.1055], ["Ga", 0.1667, 0.8333, 0.1055], ["Ga", 0.0, 0.0, 0.1055], ["Ga", 0.1667, 0.3333, 0.1055], ["Ga", 0.3333, 0.6667, 0.1055], ["Ga", 0.3333, 0.1667, 0.1055], ["Ga", 0.5, 0.5, 0.1055], ["Ga", 0.6667, 0.8333, 0.1055], ["Ga", 0.5, 0.0, 0.1055], ["Ga", 0.6667, 0.3333, 0.1055], ["Ga", 0.8333, 0.6667, 0.1055], ["Ga", 0.8333, 0.1667, 0.1055], ["N", 0.1667, 0.6667, 0.1185], ["N", 0.3333, 1.0, 0.1185], ["N", 0.1667, 0.1667, 0.1185], ["N", 0.3333, 0.5, 0.1185], ["N", 0.5, 0.8333, 0.1185], ["N", 0.5, 0.3333, 0.1185], ["N", 0.6667, 0.6667, 0.1185], ["N", 0.8333, 1.0, 0.1185], ["N", 0.6667, 0.1667, 0.1185], ["N", 0.8333, 0.5, 0.1185], ["N", 0.0, 0.8333, 0.1185], ["N", 1.0, 0.3333, 0.1185], ["Ga", 0.1667, 0.6667, 0.1583], ["Ga", 0.3333, 1.0, 0.1583], ["Ga", 0.1667, 0.1667, 0.1583], ["Ga", 0.3333, 0.5, 0.1583], ["Ga", 0.5, 0.8333, 0.1583], ["Ga", 0.5, 0.3333, 0.1583], ["Ga", 0.6667, 0.6667, 0.1583], ["Ga", 0.8333, 1.0, 0.1583], ["Ga", 0.6667, 0.1667, 0.1583], ["Ga", 0.8333, 0.5, 0.1583], ["Ga", 0.0, 0.8333, 0.1583], ["Ga", 1.0, 0.3333, 0.1583], ["N", 0.0, 0.5, 0.1713], ["N", 0.1667, 0.8333, 0.1713], ["N", 0.0, 0.0, 0.1713], ["N", 0.1667, 0.3333, 0.1713], ["N", 0.3333, 0.6667, 0.1713], ["N", 0.3333, 0.1667, 0.1713], ["N", 0.5, 0.5, 0.1713], ["N", 0.6667, 0.8333, 0.1713], ["N", 0.5, 0.0, 0.1713], ["N", 0.6667, 0.3333, 0.1713], ["N", 0.8333, 0.6667, 0.1713], ["N", 0.8333, 0.1667, 0.1713], ["Ga", 0.0, 0.5, 0.2111], ["Ga", 0.1667, 0.8333, 0.2111], ["Ga", 0.0, 0.0, 0.2111], ["Ga", 0.1667, 0.3333, 0.2111], ["Ga", 0.3333, 0.6667, 0.2111], ["Ga", 0.3333, 0.1667, 0.2111], ["Ga", 0.5, 0.5, 0.2111], ["Ga", 0.6667, 0.8333, 0.2111], ["Ga", 0.5, 0.0, 0.2111], ["Ga", 0.6667, 0.3333, 0.2111], ["Ga", 0.8333, 0.6667, 0.2111], ["Ga", 0.8333, 0.1667, 0.2111], ["N", 0.1667, 0.6667, 0.2241], ["N", 0.3333, 1.0, 0.2241], ["N", 0.1667, 0.1667, 0.2241], ["N", 0.3333, 0.5, 0.2241], ["N", 0.5, 0.8333, 0.2241], ["N", 0.5, 0.3333, 0.2241], ["N", 0.6667, 0.6667, 0.2241], ["N", 0.8333, 1.0, 0.2241], ["N", 0.6667, 0.1667, 0.2241], ["N", 0.8333, 0.5, 0.2241], ["N", 0.0, 0.8333, 0.2241], ["N", 1.0, 0.3333, 0.2241], ["H", 0.3333, 1.0, 0.2448], ["H", 0.1667, 0.1667, 0.2448], ["H", 0.3333, 0.5, 0.2448], ["H", 0.5, 0.8333, 0.2448], ["H", 0.6667, 0.6667, 0.2448], ["H", 0.6667, 0.1667, 0.2448], ["H", 0.8333, 0.5, 0.2448], ["H", 0.0, 0.8333, 0.2448], ["H", 1.0, 0.3333, 0.2448], ["O", 0.2275, 0.0662, 0.7984], ["O", 0.4395, 0.5541, 0.7093], ["O", 0.5292, 0.0624, 0.8133], ["Zn", 0.0471, 0.7163, 0.7348], ["O", 0.8286, 0.1693, 0.6097], ["Zn", 0.7178, 0.8084, 0.6775], ["O", 0.753, 0.2724, 0.8787], ["O", 0.1678, 0.333, 0.6097], ["O", 0.842, 0.6688, 0.9616], ["Mg", 0.2945, 0.3741, 0.8969], ["Zn", 0.1837, 0.6675, 0.6297], ["O", 0.5575, 0.6486, 0.658], ["O", 0.3331, 0.6602, 0.9622], ["Mg", 0.8992, 0.4321, 0.858], ["O", 0.9958, 0.9909, 0.6075], ["Zn", 0.6662, 0.3585, 0.8955], ["O", 0.2687, 0.889, 0.8534], ["O", 0.3768, 0.8682, 0.6481], ["O", 0.9111, 0.6246, 0.8545], ["Zn", 0.6148, 0.5788, 0.7296], ["O", 0.0913, 0.72, 0.8022], ["O", 0.8831, 0.0853, 0.9085], ["O", 0.897, 0.0686, 0.7437], ["Zn", 0.977, 0.3353, 0.7923], ["O", 0.2112, 0.3652, 0.8604], ["O", 0.8333, 0.5372, 0.9095], ["O", 0.2071, 0.0136, 0.6519], ["O", 0.341, 0.1708, 0.9626], ["Zn", 0.9412, 0.412, 0.7329], ["Zn", 0.0776, 0.8788, 0.7869], ["Zn", 0.7774, 0.6586, 0.8424], ["Zn", 0.9087, 0.0609, 0.7845], ["O", 0.8314, 0.1773, 0.96], ["Zn", 0.3405, 0.3442, 0.8398], ["O", 0.338, 0.0219, 0.701], ["Zn", 0.7886, 0.6825, 0.9112], ["Zn", 0.4978, 0.3352, 0.6229], ["O", 0.8712, 0.3729, 0.8198], ["O", 0.6911, 0.7762, 0.9114], ["O", 0.7663, 0.1171, 0.7849], ["Zn", 0.0477, 0.9973, 0.6739], ["O", 0.4104, 0.7705, 0.8041], ["Zn", 0.4233, 0.6145, 0.7886], ["O", 0.9976, 0.5005, 0.6096], ["O", 0.4356, 0.1317, 0.7518], ["Zn", 0.6628, 0.6669, 0.6247], ["Zn", 0.4071, 0.0898, 0.7906], ["Zn", 0.5353, 0.4789, 0.6796], ["O", 0.1754, 0.8475, 0.9627], ["O", 0.4948, 0.5006, 0.6074], ["O", 0.4354, 0.8179, 0.7007], ["Zn", 0.1663, 0.1566, 0.6268], ["Zn", 0.2695, 0.4756, 0.9488], ["O", 0.5055, 0.3659, 0.9061], ["Zn", 0.5296, 0.6799, 0.9377], ["Mg", 0.9128, 0.5412, 0.7991], ["O", 0.5852, 0.1614, 0.6629], ["Zn", 0.374, 0.1719, 0.891], ["Mg", 0.8423, 0.5034, 0.9481], ["Zn", 0.5384, 0.9682, 0.6745], ["O", 0.1587, 0.822, 0.6069], ["O", 0.5071, 0.0136, 0.6052], ["O", 0.9108, 0.3429, 0.6628], ["Zn", 0.2148, 0.0299, 0.8417], ["O", 0.0773, 0.0307, 0.7118], ["O", 0.9922, 0.8365, 0.9072], ["O", 0.8267, 0.6655, 0.6084], ["Zn", 0.2355, 0.8647, 0.675], ["Mg", 0.7394, 0.0861, 0.8804], ["O", 0.232, 0.5408, 0.657], ["Zn", 0.2732, 0.4549, 0.7324], ["Mg", 0.344, 0.0065, 0.9462], ["O", 0.41, 0.5951, 0.9007], ["Zn", 0.8464, 0.9307, 0.8388], ["Zn", 0.0459, 0.2118, 0.8447], ["O", 0.333, 0.1648, 0.6066], ["O", 0.836, 0.1036, 0.8451], ["O", 0.3259, 0.6145, 0.7559], ["Zn", 0.0054, 0.8348, 0.9467], ["Zn", 0.7347, 0.3342, 0.6814], ["Zn", 0.6551, 0.1586, 0.9514], ["Zn", 0.4395, 0.8915, 0.8373], ["O", 0.5564, 0.9317, 0.7482], ["O", 0.7519, 0.2576, 0.7214], ["O", 0.9017, 0.9006, 0.8011], ["Mg", 0.2298, 0.2412, 0.7846], ["O", 0.0121, 0.5168, 0.9618], ["Zn", 0.9861, 0.2592, 0.9334], ["Zn", 0.2669, 0.108, 0.7293], ["Zn", 0.5699, 0.4828, 0.7954], ["O", 0.6666, 0.8411, 0.609], ["O", 0.1423, 0.2973, 0.9649], ["Zn", 0.567, 0.7428, 0.8793], ["Zn", 0.0631, 0.1984, 0.7238], ["O", 0.2224, 0.8282, 0.7507], ["Mg", 0.0235, 0.6815, 0.8912], ["Mg", 0.3643, 0.8933, 0.8898], ["Mg", 0.5095, 0.7488, 0.7314], ["O", 0.0017, 0.4873, 0.7689], ["Zn", 0.3938, 0.6509, 0.6796], ["O", 0.4697, 0.497, 0.9603], ["O", 0.723, 0.9823, 0.6649], ["Mg", 0.2191, 0.6899, 0.7764], ["O", 0.3781, 0.2068, 0.8523], ["Zn", 0.8311, 0.4993, 0.6255], ["O", 0.6142, 0.4254, 0.7118], ["O", 0.2058, 0.1707, 0.9084], ["Zn", 0.7851, 0.7375, 0.7801], ["Zn", 0.0227, 0.0219, 0.894], ["O", 0.9707, 0.5733, 0.7084], ["Mg", 0.2196, 0.5675, 0.8921], ["O", 0.6633, 0.3347, 0.6078], ["Zn", 0.8957, 0.8992, 0.7303], ["O", 0.5376, 0.907, 0.8721], ["O", 0.7091, 0.7766, 0.7163], ["O", 0.0939, 0.5643, 0.8654], ["O", 0.7433, 0.4903, 0.6603], ["O", 0.4953, 0.0036, 0.9642], ["Zn", 0.5873, 0.2703, 0.7323], ["O", 0.0662, 0.2331, 0.8015], ["Mg", 0.0737, 0.5022, 0.6819], ["Zn", 0.3952, 0.1554, 0.6712], ["O", 0.2105, 0.7304, 0.9089], ["Zn", 0.1793, 0.68, 0.9465], ["O", 0.4093, 0.3228, 0.6573], ["O", 0.2419, 0.2639, 0.745], ["Zn", 0.8004, 0.9514, 0.938], ["Zn", 0.7333, 0.1739, 0.8221], ["O", 0.9926, 0.9951, 0.961], ["Zn", 0.738, 0.1, 0.7436], ["Zn", 0.4968, 0.347, 0.9453], ["O", 0.3846, 0.4162, 0.8025], ["O", 0.0828, 0.6957, 0.6602], ["Zn", 0.4943, 0.8401, 0.6214], ["O", 0.8891, 0.813, 0.6613], ["O", 0.656, 0.8347, 0.9622], ["O", 0.1495, 0.407, 0.9167], ["O", 0.7546, 0.5707, 0.8031], ["Zn", 0.1207, 0.7069, 0.8401], ["Zn", 0.563, 0.9439, 0.7868], ["O", 0.9434, 0.7874, 0.7547], ["O", 0.3375, 0.663, 0.6069], ["O", 0.6796, 0.7505, 0.8469], ["Mg", 0.3332, 0.5005, 0.6279], ["Zn", 0.0017, 0.8291, 0.6263], ["Zn", 0.9031, 0.6484, 0.6772], ["Zn", 0.8793, 0.1647, 0.6732], ["Zn", 0.3265, 0.9881, 0.6223], ["Mg", 0.3951, 0.9338, 0.7305], ["O", 0.013, 0.1324, 0.6535], ["O", 0.5936, 0.6326, 0.7671], ["O", 0.0828, 0.3782, 0.7137], ["O", 0.0416, 0.0267, 0.8539], ["Zn", 0.003, 0.3361, 0.627], ["O", 0.4249, 0.0586, 0.9109], ["Zn", 0.8421, 0.0062, 0.6273], ["Zn", 0.1689, 0.1548, 0.9467], ["Zn", 0.6602, 0.1699, 0.6259], ["O", 0.6648, 0.3385, 0.9609]]}, "definitions": "The barrier for holes is the channel's valence edge less the insulator's, and that for electrons is the insulator's conduction edge less the channel's. By our own rule, the glass's valence edge passes over one filled level for every 20 anions, which in oxides usually puts it 0.2 to 0.7 eV under the highest, and with nitrogen can put it further. Its conduction edge passes over up to as many empty levels that are spread over fewer than ten atoms.", "run_times": ["r²SCAN and HSE06 on the channel's crystal (4 atoms): 11 s on 16 vCPUs (Intel Xeon).", "melt, quench and vibrations of the glass with PET-MAD, 6 runs (140 atoms): 1,102 to 3,442 s each on 4 vCPUs (AMD EPYC, Intel Xeon).", "r²SCAN relaxation of the glass in the DFT code, 6 runs (140 atoms): 348 to 850 s each on 16 vCPUs (Intel Xeon).", "levels of the glass in the DFT code, once with HSE06 and twice with dielectric-dependent PBE0, 6 runs (140 atoms): 818 to 3,682 s each on 16 vCPUs (Intel Xeon).", "melt and quench of the insulator on the channel with PET-MAD, 10 runs (327 atoms): 1,669 to 2,288 s each on 16 vCPUs (AMD EPYC).", "r²SCAN relaxation of the stack in the DFT code, 10 runs (417 atoms): 431 to 1,272 s each on 16 vCPUs (Intel Xeon)."]}